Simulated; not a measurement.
{"formula": "LaAuSe2", "space_group": "Pbcm", "property": "orbital make-up of the electronic states", "method": {"name": "r²SCAN+rVV10, with Löwdin's projections of the states", "program": "our DFT code", "known_error": "In our tests on 61 crystals, our DFT code and VASP agreed within 0.05 eV on a centre and 1 point on a share nine times in ten, but another choice of orbitals often changes a share by 10 to 60% of itself, and typically moves a centre by 0.1 eV, or by 0.3 for an early metal's d and 0.7 for a metal's p."}, "notes": ["Our DFT code projects the states on free atoms' orbitals, made orthogonal by Löwdin's method, and our own script averages over energy, so counts and shares are approximate.", "A shell's centre is the mean energy of the middle 80% of its filled states, over all its element's atoms, and its marks are the means around their 10% and 90% points. Its count includes its share of the bonds, so a formally empty shell has one too.", "Energies are from the valence-band top, and states are counted down to −12 eV, or −17 for La 5d and Se 4p. A shell may have gaps between its marks, so its centre is a mean and needn't be a level. Weight in a distant band can pull a mark far out, and the centre too.", "The shares of the highest filled and the lowest empty state are means over any states that are degenerate with them. Those within 0.3 eV can differ, since a flatter band nearby can outweigh that state.", "The rest of the states lies in shells that aren't named, such as most elements' outer s, or in no orbital, as between the atoms. Most metals' empty p shells aren't projected on, so their neighbours' counts and shares take in part of that weight.", "The d shell of La is wide enough to take in part of the neighbours' states, so its weight in the filled states can be too high.", "The f shell of La is empty in the free atom, so its count is mixed in from other states, and its weight in the filled states depends much on the projection.", "r²SCAN puts the empty f levels of La too low, so their share of the lowest empty states can be too high.", "These states are calculated without spin–orbit coupling, which would split Au 5d and Se 4p.", "The remaining notes are on the crystal's structure and ground state.", "The gap in r²SCAN+rVV10 is typically 20 to 30% too narrow, by our tests."], "structure": {"cell": {"a": 6.462, "b": 7.595, "c": 8.062}, "sites": [["La", "4d", 0.1686, 0.0393, 0.25], ["Au", "4c", 0.4946, 0.25, 0], ["Se", "4c", 0.9161, 0.25, 0], ["Se", "4d", 0.3746, 0.4167, 0.25]], "relaxed_in": "r²SCAN+rVV10", "starting_structure": "a calculated one from the Alexandria database"}, "values": {"filled_shells": {"La 5d": {"electrons_per_atom": 1.8, "centre_eV": null, "lower_mark_eV": null, "upper_mark_eV": -0.8}, "La 4f": {"electrons_per_atom": 0.2, "centre_eV": -1.47, "lower_mark_eV": -3.7, "upper_mark_eV": -0.4}, "Au 5d": {"electrons_per_atom": 9.6, "centre_eV": -3.72, "lower_mark_eV": -5.0, "upper_mark_eV": -1.7}, "Se 4p": {"electrons_per_atom": 4.6, "centre_eV": -2.57, "lower_mark_eV": -5.2, "upper_mark_eV": -0.7}}, "shares_within_0.3_eV_of_the_valence_band_top_percent": {"Se 4p": 61, "Au 5d": 20, "La 5d": 8, "La 4f": 4, "the rest": 6}, "shares_within_0.3_eV_of_the_conduction_band_bottom_percent": {"La 5d": 50, "Se 4p": 12, "La 4f": 8, "Au 5d": 6, "the rest": 25}, "shares_of_the_highest_filled_state_percent": {"Se 4p": 62, "Au 5d": 25, "La 4f": 5, "La 5d": 4, "the rest": 5}, "shares_of_the_lowest_empty_state_percent": {"La 5d": 38, "Se 4p": 10, "La 4f": 7, "Au 5d": 6, "the rest": 39}}, "ground_state": {"method": "r²SCAN+rVV10", "program": "our DFT code", "energy_above_hull_meV_per_atom": 52, "magnetic_order": "none"}, "notes_on_the_results": {"notes": ["Part of La 5d lies far down, among the s bands, which pull its lower mark down to −10.7 eV, and can pull its centre too, which comes out at −3.23 eV, so neither is given as a value."]}, "run_times": {"this_property": ["Our DFT code, r²SCAN+rVV10 single point with density of states (16 atoms, 48 k-points, 504-point k-mesh for the density of states): 42 s on 16 vCPUs (AMD EPYC)."]}}